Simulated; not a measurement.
{"formula": "SnSbAsSe", "space_group": "R3m", "property": "effective masses", "method": {"name": "r²SCAN+rVV10 without spin–orbit coupling or phonons, as the bare bands' conductivity masses, averaged over each edge's carriers at 300 K", "program": "The DFT code and BoltzTraP2 26.3.1", "known_error": "In our tests against HSE06 with spin–orbit coupling, r²SCAN's mean masses were 8% off for the electrons of 12 semiconductors and 13% off for the holes of nine, which were mostly too light."}, "notes": ["A carrier's mass is the harmonic mean over directions.", "The distance to the next band is the least at one k-point, among the states within 0.1 eV of the edge.", "Spin–orbit coupling on its heavy atoms can change the masses markedly.", "Coordinates of k are in the reciprocal axes of the conventional cell.", "The remaining notes are on the crystal's structure and ground state.", "Without spin–orbit coupling, a narrow gap in r²SCAN+rVV10 of a compound of Sb, Te, Hg or Tl can be too wide as well as too narrow."], "values": {"electron_mass_mₑ": 0.35, "electron_masses_by_direction_mₑ": {"in the ab plane": 0.29, "along c": 0.54}, "electron_density_of_states_mass_mₑ": 1.2, "effective_density_of_conduction_states_at_300_K_per_cm3": 3.3e+19, "conduction_bottom_at": "near k = (0.36, 0, 0.72)", "distance_to_the_next_conduction_band_eV": 0.65, "hole_mass_mₑ": 0.61, "hole_masses_by_direction_mₑ": {"in the ab plane": 3.5, "along c": 0.23}, "hole_density_of_states_mass_mₑ": 3.5, "effective_density_of_valence_states_at_300_K_per_cm3": 1.7e+20, "valence_top_at": "near k = (0.08, 0.08, 0)", "distance_to_the_next_valence_band_eV": 0.29}, "structure": {"cell": {"a": 3.832, "c": 33.414}, "sites": [["Sn", "3a", 0, 0, 0], ["Sb", "3a", 0, 0, 0.4992], ["As", "3a", 0, 0, 0.1212], ["Se", "3a", 0, 0, 0.6198]], "relaxed_in": "r²SCAN+rVV10", "starting_structure": "a calculated one from the Alexandria database"}, "ground_state": {"method": "r²SCAN+rVV10", "program": "dft", "energy_above_hull_meV_per_atom": 124, "magnetic_order": "none"}, "run_times": {"this_property": ["r²SCAN+rVV10 single point with band energies, 5 runs (4 atoms, 100 k-points): from 8 s (bands at 2 k-points) to 32 s (bands at 257 k-points) on 4 vCPUs (AMD EPYC), summing to 99 s.", "r²SCAN+rVV10 single point with band energies, 2 runs (4 atoms, 100 k-points, bands at 320 k-points): 13 to 16 s each on 16 vCPUs (AMD EPYC).", "BoltzTraP2, band interpolation and Boltzmann transport (4 atoms, 4 bands, 777 irreducible k-points): 45 s on 4 vCPUs (AMD EPYC).", "Together these used 17 vCPU-minutes."]}}